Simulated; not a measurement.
{"formula": "TeO3", "space_group": "R-3c", "property": "lattice thermal conductivity", "of": {"temperature_K": 600}, "method": {"name": "the phonons' Boltzmann equation with three-phonon, four-phonon and isotope scattering, and wave-like tunnelling between branches, on forces from r²SCAN", "program": "The DFT code, phono3py 4.13 and FourPhonon 1.3, with our own scripts for the force constants", "known_error": "In our test of r²SCAN near 300 K on 44 crystals that are bonded in three dimensions, it lay typically 13% above single crystals' measured values and 50% above polycrystals', and one in ten was off by a factor of 2."}, "notes": ["The conductivity is a mean over directions, for the perfect lattice as it is at 0 K, whether or not that survives to this temperature.", "The force constants were fitted to the forces in 108 randomly displaced supercells, with Born charges found by perturbation theory with r²SCAN.", "The strongest bonds set the cubic forces' share, which says little of a loosely held atom.", "The carriers' medians are weighted by the heat that each mode carries, and that of the free path needn't be the product of the other two. These medians follow whichever modes still carry the heat, so more scattering can raise them.", "Branches are counted from the lowest at each wavevector.", "The phonons' mesh has 1,089 wavevectors, and a listed mode's share of the heat is that of all its equivalent wavevectors together. The modes nearest Γ also stand for the longer waves that the mesh misses, so their shares, and those of the lowest frequencies, depend on the mesh.", "Tunnelling between branches is in the conductivity, and is left out of the shares of the heat and of the medians. Tunnelling isn't calculated again for any figure in grains, with one isotope or without four-phonon scattering.", "The grains' walls are taken to scatter every phonon.", "Wavevectors q are in the reciprocal axes of the conventional cell.", "The values leave out spin–orbit coupling.", "The remaining notes are on the crystal's structure and ground state.", "The gap in r²SCAN is typically 20 to 30% too narrow, by our tests."], "structure": {"cell": {"a": 4.945, "c": 13.079}, "sites": [["Te", "6b", 0, 0, 0], ["O", "18e", 0.3644, 0, 0.25]], "relaxed_in": "r²SCAN", "starting_structure": "a measured one from the Crystallography Open Database"}, "values": {"conductivity_W_per_m_K": 26, "conductivity_by_axis_W_per_m_K": {"a": 22, "b": 22, "c": 34}, "isotopically_pure_conductivity_W_per_m_K": 27, "conductivity_in_100_nm_grains_W_per_m_K": 17, "lattice_thermal_diffusivity_mm2_per_s": 8.1, "isochoric_heat_capacity_MJ_per_m3_K": 3.25, "heat_carriers": {"median_free_path_nm": 42, "median_speed_km_per_s": 4.9, "median_lifetime_ps": 9.1, "percent_of_heat_capacity_that_carries_half_the_heat": 2.5}, "frequency_below_which_heat_is_carried_cm-1": {"50%": 107, "90%": 184}, "percent_of_heat_by_frequency_cm-1": {"0 to 50": 17, "50 to 100": 29, "100 to 150": 33, "150 to 200": 13, "200 to 250": 3, "250 to 300": 2, "over 300": 4}, "percent_of_heat_by_branch": {"1": 38, "2": 32, "3": 22, "4": 2, "5": 1, "6": 1, "7 to 24": 6}, "modes_that_carry_the_most_heat": [{"branch": 1, "at": "q = (1/11, 0, 0)", "equivalent_wavevectors": 6, "frequency_cm-1": 31, "speed_km_per_s": 5.7, "lifetime_ps": 88, "percent_of_heat": 4.3}, {"branch": 3, "at": "q = (1/11, 0, 0)", "equivalent_wavevectors": 6, "frequency_cm-1": 47, "speed_km_per_s": 7.9, "lifetime_ps": 26, "percent_of_heat": 2.5}, {"branch": 2, "at": "q = (0, 1/11, 1/3)", "equivalent_wavevectors": 6, "frequency_cm-1": 42, "speed_km_per_s": 5.0, "lifetime_ps": 63, "percent_of_heat": 2.5}, {"branch": 2, "at": "q = (1/11, 0, 0)", "equivalent_wavevectors": 6, "frequency_cm-1": 31, "speed_km_per_s": 5.3, "lifetime_ps": 58, "percent_of_heat": 2.4}, {"branch": 1, "at": "q = (1/11, 1/11, 1/3)", "equivalent_wavevectors": 12, "frequency_cm-1": 51, "speed_km_per_s": 4.6, "lifetime_ps": 36, "percent_of_heat": 1.9}, {"branch": 3, "at": "q = (0, 0, 1/3)", "equivalent_wavevectors": 2, "frequency_cm-1": 58, "speed_km_per_s": 6.8, "lifetime_ps": 52, "percent_of_heat": 1.7}, {"branch": 2, "at": "q = (1/11, 1/11, 1/3)", "equivalent_wavevectors": 12, "frequency_cm-1": 62, "speed_km_per_s": 6.0, "lifetime_ps": 18, "percent_of_heat": 1.6}, {"branch": 1, "at": "q = (0, 1/11, 1/3)", "equivalent_wavevectors": 6, "frequency_cm-1": 38, "speed_km_per_s": 3.9, "lifetime_ps": 64, "percent_of_heat": 1.6}], "heat_capacity_weighted_anharmonic_linewidth_percent_of_frequency": 1.6, "cubic_forces_at_classical_thermal_displacements_percent_of_harmonic": 18, "four_phonon_percent_of_heat_carrying_phonons_scattering": 5, "tunnelling_percent_of_conductivity": 2}, "ground_state": {"method": "r²SCAN", "program": "dft", "energy_above_hull_meV_per_atom": 0, "magnetic_order": "none"}, "notes_on_the_results": {"notes": ["The conductivity would be 5% higher without four-phonon scattering, and 1% lower in the relaxation-time approximation.", "Our own correction for the longest sound waves, which phono3py's mesh samples poorly, gives 9% of the conductivity.", "A separate calculation of its harmonic spectrum, by frozen waves, found no imaginary mode at its own wavevectors."]}, "run_times": {"this_property": ["Drawing of randomly displaced supercells: 1 s on 4 vCPUs (AMD EPYC).", "r²SCAN single point, 66 runs: from 19 s (24 atoms, 24 k-points) to 49 s (32 atoms, 24 k-points) on 4 vCPUs, summing to 31 min.", "r²SCAN single point, 46 runs: from 11 s to 26 s (both of those: 40 atoms, 16 k-points) on 16 vCPUs, summing to 12 min.", "r²SCAN DFPT permittivity and Born charges with their ground state (8 atoms, 196 k-points, 256-point k-mesh for the field's response in a reduced basis): 98 s on 16 vCPUs (AMD EPYC).", "phono3py and FourPhonon, phonon Boltzmann transport with three-phonon scattering and randomly sampled four-phonon processes, after a fit of force constants to given forces (8 atoms, 1,089 three-phonon q-points): 2.9 min on 16 vCPUs (AMD EPYC).", "Together these used 6.6 vCPU-hours."]}}